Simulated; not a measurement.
{"formula": "BaPtO3", "space_group": "P6_3mc", "property": "relaxed structure and formation energy", "method": {"name": "r²SCAN", "program": "our DFT code", "known_error": "On oxides and halides in our tests, it missed measured formation enthalpies by 0.07 eV per atom and volumes by 1% on average. Its competing phases and elements may have used one too. Put on one zero, their energies agreed within 0.13 meV per atom in nine of ten, but about one magnetic run in fifty ended in another state."}, "notes": ["A learned potential took the relaxation's first steps, and DFT finished it. No distortion of lower symmetry was looked for, except any that an order of spins or orbitals brings, so the crystal may be unstable against one.", "The values with spin–orbit coupling rest on a further run, with no atom moved. All the others leave it out. In our tests on six compounds, our DFT code and VASP differed by 0.01 eV per atom on average in the coupling's effect on the formation energy.", "The hull is built from a list of measured and predicted phases of these elements, in the same method. Most of those were relaxed by a learned potential and then loosely by DFT, which in a few left the potential's cell as it was.", "In our tests the cohesive energies of 22 transition metals missed by 0.4 eV per atom on average, and a compound carries its elements' errors in proportion.", "The formation energy is relative to bcc Ba, fcc Pt and O₂ molecules.", "In our tests on compounds of Rh, Ir, Pd, Pt or Au with oxygen or a halogen, the gap in r²SCAN was typically 30 to 50% narrower than HSE06's, which may itself be too wide.", "With spin–orbit coupling a gap in r²SCAN is usually too narrow, so it needn't be nearer the real one than the gap without."], "values": {"formation_energy_eV_per_atom": -1.715, "energy_above_hull_meV_per_atom": 23, "cohesive_energy_eV_per_atom": 4.96, "band_gap_eV": 2.4, "gap_is_direct": false, "least_direct_gap_eV": 2.42, "density_g_per_cm3": 8.07, "volume_Å3_per_atom": 15.65, "magnetic_order": "none", "formation_energy_with_spin_orbit_eV_per_atom": -1.73, "band_gap_with_spin_orbit_eV": 2.23, "least_direct_gap_with_spin_orbit_eV": 2.25, "dimensions_of_bonding": 3, "is_polar": true, "nearest_neighbours_Å": {"Pt–O": 2.03, "Ba–O": 2.76}, "neighbours": {"Ba": "9 O (3 at 2.76 and 6 at 2.94 Å)", "Pt": "6 O (3 at 2.03 and 3 at 2.04 Å) [PtO₆ octahedron, angles 78 to 102°]", "O": "2 Pt at 2.03 and 2.04 Å (86° apart) and 3 Ba (1 at 2.76 and 2 at 2.94 Å)"}, "shortest_distances_of_other_pairs_Å": {"Pt–Pt": 2.78, "Ba–Pt": 3.37}, "lowest_mixture_of_other_formulas": [{"formula": "Ba2Pt3O8", "space_group": "C2/m", "share_of_atoms": 0.565, "formation_energy_eV_per_atom": -1.445, "structure_is_from": "Alexandria"}, {"formula": "Ba4Pt3O9", "space_group": "P1", "share_of_atoms": 0.278, "formation_energy_eV_per_atom": -1.93, "structure_is_from": "the Materials Project"}, {"formula": "Ba5Pt2O9(O2)", "space_group": "C2/c", "share_of_atoms": 0.157, "formation_energy_eV_per_atom": -1.984, "structure_is_by_analogy": true}], "energy_above_that_mixture_meV_per_atom": -51}, "structure": {"cell": {"a": 5.703, "c": 5.557}, "sites": [["Ba", "2b", "1/3", "2/3", 0], ["Pt", "2a", 0, 0, 0.1271], ["O", "6c", 0.1502, 0.8498, 0.3757]], "relaxed_in": "r²SCAN", "before_relaxation": {"source": "a calculated one from the Alexandria database", "space_group": "P6_3mc", "cell": {"a": 5.783, "c": 5.655}, "sites": [["Ba", "2b", "1/3", "2/3", 0], ["Pt", "2a", 0, 0, 0.1196], ["O", "6c", 0.1496, 0.8504, 0.3678]]}}, "notes_on_the_results": {"notes": ["Through its 9 O, Ba shares faces with 3 Pt, edges with 6 Ba and 3 Pt, and corners with 6 Ba and 3 Pt. Through its 6 O, Pt shares faces with 3 Ba and 2 Pt, edges with 3 Ba, and corners with 3 Ba.", "The crystal lies 23 meV per atom above another structure of this formula, one built by analogy with a form of BaMnO₃, in space group P6_3cm. That structure has a formation energy of −1.738 eV per atom and 15.5 Å³ per atom, and is listed with 30 atoms in its primitive cell. On its own mesh of k-points, that structure's gap is 2.4 eV in r²SCAN.", "The relaxed crystal is itself among the listed phases, one from Alexandria.", "No moments survive from a start with parallel spins.", "The band gap is indirect, from M to a point near k = (0.5, 0, 0.41). The least direct gap lies at M. Here k is in the reciprocal axes of the conventional cell."]}, "run_times": {"relaxation_and_ground_state": ["The learned potential PET-MAD, first guess at the structure, which DFT may not use (10 atoms): 12 s on 4 vCPUs (Intel Xeon).", "Our DFT code, r²SCAN single point, 3 runs (10 atoms): from 6 s (4×4×4 k-mesh, spin-polarised) to 13 s (7×7×7 k-mesh) on 4 vCPUs (Intel Xeon), summing to 26 s.", "Our DFT code, r²SCAN relaxation (10 atoms, 4×4×4 k-mesh, 6 steps): 16 s on 4 vCPUs (Intel Xeon Platinum 8488C).", "Our DFT code, r²SCAN single point with band energies, 2 runs (10 atoms, 4×4×4 k-mesh): 11 s (bands at 60 k-points) and 11 s (bands at 14 k-points) on 4 vCPUs (Intel Xeon 6975P-C).", "Our DFT code, r²SCAN+SOC single point with band energies (10 atoms, 4×4×4 k-mesh, bands at 10 k-points): 22 s on 4 vCPUs (Intel Xeon 6975P-C).", "Our DFT code, r²SCAN+SOC single point with band energies (10 atoms, 4×4×4 k-mesh, with a search for the band edges over many further k-points): 3 s on one H100 GPU.", "Together these used 6.5 vCPU-minutes and 3 s of an H100."]}}